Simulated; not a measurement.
{"formula": "CsTmZnTe3", "space_group": "Cmcm", "property": "the band gap in LAK, TASK, mTASK or HLE17, semilocal stand-ins for a hybrid", "method": {"name": "a meta-GGA made for gaps, starting from the crystal as relaxed in r²SCAN+rVV10", "program": "VASP 6.6.1", "settings": {"functional": "TASK"}, "run_in": "TASK", "in_general": "Each meta-GGA is self-consistent on the ground state's structure and magnetic order, without spin–orbit coupling. In our tests against measured gaps, mean errors for s–p semiconductors and wide-gap insulators were: TASK +0.1 and −0.5 eV, mTASK +0.4 and +0.5, LAK −0.2 and −2.4, HLE17 −0.3 and −1.7, and r²SCAN −0.6 and −2.5. All were low for oxides with empty d shells, and TASK averaged −0.7 in oxides and fluorides. VASP gives the levels, and our own scripts find the band edges. Any check in GPAW calls Libxc through a wrapper of our own for LAK and HLE17, and makes some of its PAW files afresh.", "caveats": ["Our PAW files hold the 4f electrons of Tm in the core, as those of a trivalent ion, so its 4f moments and levels are left out unless a method treats that shell by name."]}, "structure": {"cell": {"a": 4.346, "b": 16.742, "c": 11.509}, "sites": [["Cs", "4c", 0, 0.2549, 0.25], ["Tm", "4a", 0, 0, 0], ["Zn", "4c", 0, 0.5401, 0.25], ["Te", "4c", 0, 0.9419, 0.25], ["Te", "8f", 0, 0.3784, 0.5547]], "relaxed_in": "r²SCAN+rVV10", "starting_structure": "a measured one from the Crystallography Open Database"}, "values": {"band_gap_in_TASK_in_eV": 2.51, "excess_of_the_least_direct_gap_over_the_band_gap_in_TASK_in_eV": 0}, "notes_on_the_results": {"notes": ["Band gap in TASK, by VASP, on the structure that r²SCAN+rVV10 gave: 2.51 eV, direct, at Γ.", "Band gap in r²SCAN+rVV10 itself, by our DFT code in the ground state: 1.72 eV, direct, at Γ."]}, "run_times": {"this_calculation": ["VASP, TASK ground state and band-edge search (12 atoms, 24 k-points): 3.0 min on 16 vCPUs (Intel Xeon)."]}}